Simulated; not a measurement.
{"formula": "Sc3Co2NiSn3", "space_group": "P-62m", "property": "Bader charges", "method": {"name": "r²SCAN, with Bader's analysis of the density", "program": "our DFT code", "known_error": "In our tests on over 100 crystals, our DFT code's and VASP's mean charges of an element differed by 0.01 e in the median, and by about 0.3 e at most, in perchlorates, where our DFT code's match a calculation with all the electrons."}, "notes": ["A Bader charge is not an oxidation state: in a salt it's usually smaller, and in an alloy it also counts how the atoms share the space.", "Our own script averages the atoms' charges, and gives any maximum of the density on a bond between two like atoms of a non-metal or metalloid to those atoms.", "Electrons between the atoms, as in an electride, count as an atom's unless the density has a maximum there.", "The values leave out spin–orbit coupling.", "The remaining notes are on the crystal's structure and ground state.", "r²SCAN puts the magnetic metals Cr, Fe and Co too low in energy beside many of their compounds, so one that has been made can seem unstable, most of all where that element is among its competing phases.", "r²SCAN can give a metal moments that are too large, or that the real one lacks, and can choose the wrong order."], "values": {"mean_charges_e": {"Sc": 1.49, "Co": -1.09, "Ni": -0.81, "Sn": -0.5}, "mean_basin_volumes_Å3": {"Sc": 11.2, "Co": 19.5, "Ni": 15.4, "Sn": 23.1}}, "structure": {"cell": {"a": 7.298, "c": 3.414}, "sites": [["Sc", "3f", 0.3949, 0, 0], ["Co", "2d", "1/3", "2/3", 0.5], ["Ni", "1a", 0, 0, 0], ["Sn", "3g", 0.727, 0, 0.5]], "relaxed_in": "r²SCAN", "starting_structure": "a calculated one from the Open Quantum Materials Database"}, "ground_state": {"method": "r²SCAN", "program": "our DFT code", "energy_above_hull_meV_per_atom": 20, "magnetic_order": "antiferromagnetic"}, "run_times": {"this_property": ["Our DFT code, r²SCAN single point with Bader charges (9 atoms, 735 k-points, spin-polarised): 42 s on 16 vCPUs (AMD EPYC)."]}}